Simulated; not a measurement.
{"formula": "LaGeBO5", "space_group": "P3_1", "property": "phonon spectrum", "method": {"name": "harmonic phonons by finite displacements in r²SCAN", "program": "The DFT code for the forces and phonopy 4.13 for the interpolation, with our own scripts for the force constants and sums", "known_error": "In our tests of r²SCAN on insulators without moments, the highest optical frequency at Γ, without any longitudinal shift, was typically 1.3% from the measured one (91 crystals) and the entropy at 298 K 1.2% (62), with nine in ten within about 6 and 4%, but one soft polar mode was 30% too low."}, "notes": ["The force constants are from frozen waves at 4 distinct wavevectors, on a superlattice that is at least 13 Å across.", "The LO–TO splitting is from Born charges and ε∞ found by perturbation theory with r²SCAN.", "The optical frequencies at Γ are without the shift of the longitudinal modes.", "The sums over the modes are given whether or not the crystal survives to each temperature, and leave out anharmonicity and thermal expansion.", "An instability between the calculated wavevectors could be missed, as could a weak one to a uniform strain.", "The Debye temperature is that of a Debye spectrum with the same mean frequency, and can lie far from the usual one, which rests on the sound waves.", "The dispersion's lines are in the reciprocal axes of the conventional cell, and run from Γ up to the wave that doubles the primitive cell. A point with * is interpolated, which is least sure for the lowest branches, and can make a real mode imaginary. At ζ = 0 the longitudinal modes have their shift for that direction.", "The remaining notes are on the crystal's structure and ground state.", "The gap in r²SCAN is typically 20 to 30% too narrow, by our tests."], "structure": {"cell": {"a": 7.016, "c": 6.866}, "sites": [["La", "3a", 0.0017, 0.412, 0], ["Ge", "3a", 0.4207, 0.006, 0.167], ["B", "3a", 0.0144, 0.8992, 0.9736], ["O", "3a", 0.0137, 0.0571, 0.11], ["O", "3a", 0.1394, 0.6126, 0.6728], ["O", "3a", 0.1549, 0.3479, 0.3452], ["O", "3a", 0.3266, 0.1419, 0.3257], ["O", "3a", 0.5478, 0.3897, 0.6564]], "relaxed_in": "r²SCAN", "starting_structure": "a measured one from the Crystallography Open Database"}, "values": {"has_imaginary_modes": false, "highest_frequency_cm-1": 1111, "optical_frequencies_at_gamma_cm-1": [87, 90, 90, 92, 107, 107, 115, 121, 121, 145, 160, 160, 169, 177, 180, 180, 201, 201, 212, 229, 229, 253, 253, 267, 293, 293, 295, 302, 318, 329, 329, 360, 378, 378, 381, 414, 414, 449, 449, 495, 495, 502, 547, 614, 614, 627, 693, 693, 721, 721, 730, 772, 772, 789, 795, 814, 814, 841, 854, 854, 860, 914, 914, 942, 977, 977, 999, 1101, 1101], "highest_longitudinal_frequency_at_gamma_cm-1": 1104, "frequencies_at_zone_boundary_cm-1": {"A": [63, 67, 67, 82, 98, 98, 123, 130, 130, 132, 143, 143, 155, 162, 162, 162, 181, 181, 203, 203, 204, 219, 240, 240, 247, 267, 267, 278, 278, 297, 314, 314, 324, 348, 348, 359, 388, 388, 391, 428, 428, 480, 480, 483, 526, 596, 596, 620, 621, 621, 703, 723, 723, 752, 773, 773, 784, 803, 836, 836, 854, 854, 854, 875, 875, 934, 951, 951, 1028, 1049, 1100, 1100], "L": [66, 72, 87, 102, 105, 109, 113, 121, 125, 129, 135, 140, 145, 158, 170, 176, 177, 185, 190, 202, 215, 220, 237, 252, 261, 266, 282, 289, 293, 297, 302, 315, 323, 336, 348, 368, 375, 377, 385, 438, 454, 460, 477, 482, 525, 593, 595, 614, 618, 620, 714, 715, 722, 755, 774, 778, 787, 798, 818, 840, 852, 853, 859, 874, 877, 944, 954, 961, 1027, 1060, 1084, 1090], "M": [69, 72, 77, 83, 90, 99, 102, 114, 116, 129, 134, 135, 141, 151, 154, 163, 177, 184, 186, 199, 200, 208, 226, 228, 243, 254, 277, 282, 294, 306, 308, 327, 338, 342, 351, 370, 391, 401, 418, 430, 441, 450, 489, 496, 500, 547, 612, 617, 629, 690, 699, 722, 727, 744, 768, 784, 795, 797, 818, 825, 834, 854, 859, 865, 921, 929, 943, 983, 1005, 1031, 1098, 1102]}, "dispersion_cm-1": {"(ζ, 0, 0)": {"ζ = 0": [0, 0, 0, 87, 90, 90, 92, 107, 108, 115, 121, 122, 145, 160, 169, 174, 177, 180, 198, 201, 205, 212, 229, 230, 253, 258, 267, 293, 295, 302, 313, 318, 329, 346, 360, 378, 381, 388, 414, 430, 449, 449, 495, 499, 502, 547, 614, 617, 627, 693, 697, 721, 730, 749, 772, 789, 795, 799, 814, 826, 841, 854, 857, 860, 914, 928, 942, 977, 999, 1040, 1101, 1104], "ζ = 1/4*": [45, 46, 74, 84, 90, 93, 101, 108, 115, 118, 125, 130, 143, 154, 160, 170, 176, 182, 186, 203, 209, 217, 221, 228, 246, 251, 277, 288, 296, 304, 309, 323, 327, 348, 358, 370, 385, 395, 416, 432, 445, 449, 493, 496, 501, 547, 613, 617, 628, 692, 697, 721, 729, 746, 771, 785, 793, 799, 816, 825, 838, 855, 857, 863, 918, 928, 943, 980, 1002, 1035, 1099, 1103], "ζ = 1/2": [69, 72, 77, 83, 90, 99, 102, 114, 116, 129, 134, 135, 141, 151, 154, 163, 177, 184, 186, 199, 200, 208, 226, 228, 243, 254, 277, 282, 294, 306, 308, 327, 338, 342, 351, 370, 391, 401, 418, 430, 441, 450, 489, 496, 500, 547, 612, 617, 629, 690, 699, 722, 727, 744, 768, 784, 795, 797, 818, 825, 834, 854, 859, 865, 921, 929, 943, 983, 1005, 1031, 1098, 1102]}, "(ζ, ζ, 0)": {"ζ = 0": [0, 0, 0, 87, 90, 90, 92, 107, 108, 115, 121, 122, 145, 160, 169, 174, 177, 180, 198, 201, 205, 212, 229, 230, 253, 258, 267, 293, 295, 302, 313, 318, 329, 346, 360, 378, 381, 388, 414, 430, 449, 449, 495, 499, 502, 547, 614, 617, 627, 693, 697, 721, 730, 749, 772, 789, 795, 799, 814, 826, 841, 854, 857, 860, 914, 928, 942, 977, 999, 1040, 1101, 1104], "ζ = 1/3*": [72, 73, 75, 86, 86, 89, 105, 107, 113, 124, 132, 133, 155, 155, 155, 170, 181, 181, 189, 201, 203, 212, 215, 220, 244, 251, 271, 284, 299, 310, 313, 327, 339, 340, 361, 364, 391, 401, 411, 436, 441, 449, 491, 494, 498, 547, 611, 617, 629, 691, 693, 722, 732, 739, 773, 777, 803, 804, 811, 821, 831, 857, 859, 866, 921, 930, 943, 1005, 1005, 1012, 1099, 1100], "ζ = 1/2": [69, 72, 77, 83, 90, 99, 102, 114, 116, 129, 134, 135, 141, 151, 154, 163, 177, 184, 186, 199, 200, 208, 226, 228, 243, 254, 277, 282, 294, 306, 308, 327, 338, 342, 351, 370, 391, 401, 418, 430, 441, 450, 489, 496, 500, 547, 612, 617, 629, 690, 699, 722, 727, 744, 768, 784, 795, 797, 818, 825, 834, 854, 859, 865, 921, 929, 943, 983, 1005, 1031, 1098, 1102]}, "(0, 0, ζ)": {"ζ = 0": [0, 0, 0, 89, 90, 90, 92, 107, 107, 117, 121, 121, 146, 160, 160, 177, 180, 180, 201, 201, 211, 220, 229, 229, 253, 253, 267, 293, 293, 295, 303, 323, 329, 329, 373, 378, 378, 413, 414, 414, 449, 449, 495, 495, 508, 551, 614, 614, 630, 693, 693, 721, 721, 741, 772, 772, 793, 811, 814, 814, 849, 854, 854, 863, 914, 914, 977, 977, 988, 1043, 1101, 1101], "ζ = 1/4*": [39, 40, 79, 86, 93, 95, 101, 112, 114, 120, 130, 130, 156, 167, 170, 174, 182, 185, 203, 203, 206, 221, 224, 225, 248, 260, 266, 286, 287, 298, 301, 326, 327, 327, 364, 375, 375, 398, 416, 419, 450, 456, 472, 502, 519, 562, 613, 618, 627, 649, 702, 715, 735, 746, 771, 780, 781, 803, 827, 828, 850, 854, 855, 866, 892, 930, 959, 967, 1001, 1069, 1075, 1112], "ζ = 1/2": [63, 67, 67, 82, 98, 98, 123, 130, 130, 132, 143, 143, 155, 162, 162, 162, 181, 181, 203, 203, 204, 219, 240, 240, 247, 267, 267, 278, 278, 297, 314, 314, 324, 348, 348, 359, 388, 388, 391, 428, 428, 480, 480, 483, 526, 596, 596, 620, 621, 621, 703, 723, 723, 752, 773, 773, 784, 803, 836, 836, 854, 854, 854, 875, 875, 934, 951, 951, 1028, 1049, 1100, 1100]}}, "density_of_states": {"bin_width_cm-1": 100, "percent_of_modes": [7, 20, 14, 12, 8, 3, 6, 11, 10, 5, 4, 1]}, "mean_frequency_cm-1": 464, "mean_frequency_by_element_cm-1": {"La": 130, "Ge": 306, "B": 818, "O": 491}, "debye_temperature_of_the_mean_frequency_K": 890, "widest_gap_cm-1": 21, "branch_groups": [{"branches": 45, "range_cm-1": [0, 526], "kinetic_energy_percent": {"O": 60, "La": 20, "Ge": 17}}, {"branches": 9, "range_cm-1": [547, 759], "kinetic_energy_percent": {"O": 78, "B": 16}}, {"branches": 18, "range_cm-1": [768, 1111], "kinetic_energy_percent": {"O": 60, "B": 35}}], "zero_point_energy_meV_per_atom": 86.2, "vibrational_free_energy_meV_per_atom": {"50 K": 86, "100 K": 85, "200 K": 76, "298 K": 62, "600 K": -15, "1000 K": -169}, "vibrational_entropy_J_per_K_mol_atoms": {"50 K": 1.2, "100 K": 4.5, "200 K": 11.3, "298 K": 17.2, "600 K": 30.8, "1000 K": 42.5}, "isochoric_heat_capacity_J_per_K_mol_atoms": {"50 K": 2.8, "100 K": 7.1, "200 K": 12.8, "298 K": 16.6, "600 K": 21.8, "1000 K": 23.7}, "isochoric_specific_heat_at_298_K_J_per_g_K": 0.439, "mean_on_site_force_constant_N_per_m": {"La": 175, "Ge": 613, "B": 468, "O": 298}, "rms_displacement_along_one_axis_at_298_K_Å": {"La": 0.072, "Ge": 0.064, "B": 0.07, "O": 0.092}, "rms_displacement_along_one_axis_at_0_K_Å": {"La": 0.033, "Ge": 0.035, "B": 0.05, "O": 0.058}, "rms_displacement_by_axis_at_298_K_Å": {"La": {"c": 0.071, "perpendicular to c": 0.072}, "Ge": {"c": 0.058, "perpendicular to c": 0.067}, "B": {"c": 0.066, "perpendicular to c": 0.072}, "O": {"c": 0.081, "perpendicular to c": 0.096}}}, "ground_state": {"method": "r²SCAN", "program": "dft", "energy_above_hull_meV_per_atom": 0, "magnetic_order": "none"}, "notes_on_the_results": {"notes": ["The zone's boundary is listed only where a wave doubles the cell. The softest mode there has 55% of its kinetic energy on La, 22% on O and 21% on Ge, and moves the atoms mostly perpendicular to c."]}, "run_times": {"this_property": ["r²SCAN single point (24 atoms, 48 k-points): 23 s on 4 vCPUs (AMD EPYC).", "r²SCAN single point, 216 runs: from 9 s (24 atoms, 48 k-points) to 52 s (48 atoms, 24 k-points) on 16 vCPUs (AMD EPYC), summing to 82 min.", "r²SCAN DFPT permittivity and Born charges with their ground state (24 atoms, 4×4×4 k-mesh, further k-points of its own for the field's response): 17 s on 16 vCPUs (AMD EPYC).", "phonopy, phonon spectrum and thermal properties from given force constants (24 atoms): 18 s on 4 vCPUs (Intel Xeon).", "phonopy, phonon density of states from given force constants (24 atoms): 9 s on 4 vCPUs (Intel Xeon).", "phonopy, phonon dispersion from given force constants (24 atoms): 3 s on 4 vCPUs (Intel Xeon).", "Together these used 22 vCPU-hours."]}}